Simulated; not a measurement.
{"film": "amorphous In–Zn oxide (In:Zn = 1:1)", "defect": "one added H", "series": "Added H atoms in amorphous In–Zn oxide (In:Zn = 1:1), from site to site", "method": "Plane-wave PAW DFT in our DFT code, at the one k-point (¼, ¼, ¼) and at the film's own fixed lattice. r²SCAN found the structures, with the middle of a smooth cutoff at 330 eV in the searches and then at 540 eV. HSE06, DD-PBE0 and HISS are single points at those structures, at 510 eV. DD-PBE0 has 1/ε∞ = 0.248 of exact exchange, by the film's calculated ε∞, and HISS is a double range-separated hybrid. An even number of electrons was relaxed without spin, and then tested for a lower magnetic state in r²SCAN, but in the hybrids only at saddles with a narrow gap. \"HSE06, relaxed\" is no single point, but has each structure converged again in HSE06. At each charge DFT relaxed starting structures about the site, and for a full shell that stayed there a learned potential proposed more. The lowest form at the site was taken, which needn't be the lowest in the cell. Where hops were searched, it then settled, step by step, into any lower minimum that it reaches with its electrons kept, either over less than 0.2 eV or, if that minimum is no hop away, by a way no higher than its lowest hop. Values are for the settled form unless they say otherwise. H was searched throughout one sphere, of radius 3.5 Å about an O, so its forms lie at different places. At +1 it's a hydroxyl. At −1 it was searched as H⁻ on metal, and separately as a hydroxyl beside two electrons that metals trap within 4.2 Å of the H, and a level takes the lower of those in each method unless it says otherwise. That second search mostly began by drawing two metals together as the O between them made way. It had no learned potential, hops or settling, so how fast its form arises is unknown, and charge 0 wasn't started from it. A formation energy has the Fermi level at the conduction edge, counts O from ½O₂ and H from ½H₂ at rest, and has Kumagai and Oba's correction for a charge's images. A level (q/q′) is the Fermi level at which those charges tie. Levels are counted from the same method's conduction edge in the perfect cell, with its atoms at rest, so a negative one is in the gap and a positive one in the band. That edge is at Γ, from a 2×2×2 mesh. Electrons that spread over more than a quarter of the atoms are the band's, and give no value. Atoms' shares and charges, lengths and harmonic wavenumbers are r²SCAN's. A free energy adds the ideal gas and three modes for each atom that comes or goes, and no other change in the film's vibrations or edges. To see whether the glass itself had relaxed, each full shell's form was undone, with any missing O put back in the best of up to 25 holes. A form one hop away wasn't, and may include such a gain. It's the end of one of the lowest few hops, and others may end lower. In, Ga and Zn count as bonded to O within 2.65, 2.35 and 2.5 Å, and to H within 2.45, 2.2 and 2.25. A bond to O is broken or made if it passes that by 0.15 Å on both sides. Coordinates are in Å from the O, the vacant site, the H or the middle of two H.", "film's_making": "The film is modelled by 7 cubic, periodic and stoichiometric cells of 162 atoms, with no surface and no hydrogen of their own. A learned potential cooled each from a melt, at 10 K/ps from 1,900 to 700 K, at no pressure. 5 more of this film's cells were dropped for beginning to crystallise. r²SCAN relaxed the cells to zero pressure, though a cube keeps a shear stress of about 1 GPa, and aged them: it put a vacancy (neutral, and +2) or a proton at each O, or a hydride beside each metal atom, relaxed, undid that and relaxed again, and kept any form that was over 0.04 eV lower with no O–O or metal–metal bond. A wider search can still find lower ones. A sputtered or ALD film isn't made so, and its structure may differ.", "known_errors": "At 34 sites r²SCAN's search was repeated with twice the effort and another seed. Of their 60 forms, 49 kept their energy within 0.05 eV. Seven came out lower, by up to 0.4 eV (about 30% of r²SCAN's gap), and four higher, by up to 0.75. Forms in five compositions were relaxed again in cells eight times as large, in r²SCAN at the lower cutoff and with no new search. Some bare vacancies then gave their electrons to the band, and fell by 0.4 to 1.5 eV (30% of r²SCAN's gap or more), so the small cell can hold forms that a film wouldn't. They were all three neutral ones whose filled level lay within 0.3 eV of the conduction edge, three of 13 from there to 0.7, and seven of nine at +1 within 0.6, but none of 13 deeper forms. With electrons kept at the defect, 39 levels moved by 0.05 eV (root mean square; 4% of that gap), and 81 formation energies by 0.06, but 20 others, in which more than five atoms move over 0.5 Å, by 0.18 (15%). At the same structures, 16 r²SCAN levels differed in VASP by 0.04 eV, and 40 formation energies by 0.07 (root mean squares; 3 and 5% of the gap). From each method's conduction edge, 29 levels lay on average 0.57 eV higher in r²SCAN than in the RPA with G₀W₀'s edge, and 0.40 higher in HSE06 (19 and 14% of G₀W₀'s gap). DD-PBE0's and HISS's differed from the RPA's by 2 and 5% of it (root mean squares), though their gaps are 17% wider. Those tests were made before the hydroxyl was searched at −1. With about twice the starts its energy stayed within 0.05 eV at 17 of 24 sites, fell at six, by up to 0.3 eV (about 25% of r²SCAN's gap), and rose at one, by 0.4. A site then also starts from the whole cell's other minima, which lowered about one in eight, by a median of 0.3 eV and up to 1.2. Others may be missed by as much. In cells eight times as large, 20 forms with two electrons trapped beside one H were relaxed again too. Five of the nine whose filled level lay over r²SCAN's conduction edge or within 0.3 eV of it gave them to the band, but none of 11 deeper ones. With their electrons kept, their levels moved by 0.05 eV (root mean square; 3% of r²SCAN's gap). With the hydroxyl, 13 r²SCAN levels differed in VASP by 0.02 eV (2% of the gap), and 11 lay on average 0.57 eV over the RPA's, HSE06's 0.36 over, DD-PBE0's 0.04 under and HISS's 0.06 over (19, 12, 1 and 2% of G₀W₀'s gap). The correction for images puts its whole charge at the H, which by a model of two point charges lowers its level by about 0.02 eV.", "lab_check": "We found no measured thermodynamic level or formation energy of this defect in an amorphous film, so those and their trends with composition are unchecked. r²SCAN and HSE06 make H a shallow donor in crystalline ZnO, In₂O₃ and β-Ga₂O₃, as H or muonium is observed to be, while DD-PBE0 and HISS put its (+1/−1) level 0.3 eV under β-Ga₂O₃'s conduction edge. In dense amorphous InGaZnO₄ each method makes the lowest H⁺ stabler than the lowest H⁻ up to the conduction edge, in all eight cells, and in HSE06 no neutral atom was stable at any of 58 sites, as measured carriers and muons imply. A hydroxyl beside two trapped electrons, which was searched after that check, is stabler than the cell's lowest H⁺ at the edge in one of them in DD-PBE0 and HISS, and in none in r²SCAN or HSE06. With no bar set, H⁻'s filled level there (at the 50 or so sites where it stood out from the valence band) was on average 27% shallower in HSE06 than a measured state that grows with H but may be OH's, and 3 to 6% deeper in HISS and DD-PBE0. Five of hydrogen's harmonic wavenumbers in crystalline ZnO and In₂O₃ were 5.3% from measured ones in r²SCAN (root mean square, with the stretches' anharmonicity taken out), which just misses our bar of 5%. HSE06's gap of amorphous InGaZnO₄ is 21% under measured ones, and DD-PBE0's and HISS's are 8 to 9% over.", "cell": {"atoms": "In36 Zn36 O90", "side_Å": 12.76, "film's_density_g/cm³": 6.32}, "site": "cell 4, site 126, an O that was chosen at random, apart from its cell's others", "cell's_gap_eV": {"r²SCAN": 0.91, "HSE06": 1.94, "DD-PBE0": 2.61, "HISS": 2.85, "HSE06, relaxed": 2.01}, "calculated_static_permittivity_in_the_correction": 14.6, "charges": [{"charge": "+1", "starting_structures": "57, of which 9 went to another place or bonding", "hydrogen_is": "a hydroxyl", "hydrogen": [{"nearest_O_Å": 0.993, "next_O_Å": 1.68, "between_those_O_Å": 2.65, "nearest_O's_metals": "In at 2.15 Å (6 O), In at 2.18 Å (6 O), In at 2.54 Å (6 O)", "Bader_charge_e": 0.62}], "from_the_chosen_site_Å": 3.08, "film's_change": {"furthest_move": "In by 0.77 Å", "move_over_0.5_Å": "1 In and 1 Zn", "bonds_broken": "1 In–O and 1 Zn–O", "bonds_made": "1 In–O and 1 Zn–O"}, "atoms_within_3.5_Å_xyz": "H 0.00 0.00 0.00; O 0.71 -0.30 -0.62; O -1.00 0.24 1.33; In -0.03 2.11 1.51; Zn -1.40 -1.74 1.33; In 0.90 -2.43 -0.85; O 1.89 2.01 0.54; In 1.33 0.63 -2.49; O -2.24 -1.86 -0.40; In 2.97 0.23 0.40; In -1.95 -0.77 -2.20; O 0.30 -2.76 1.35; O -0.69 2.94 -0.64; O -0.79 0.96 -2.92; In -3.06 0.81 0.96; O -3.00 0.80 -1.21; O 2.74 -1.92 0.48", "H's_wavenumbers_cm⁻¹": [3129, 1078, 905], "formation_energy_eV": {"r²SCAN": -1.37, "HSE06": -1.12, "DD-PBE0": -0.83, "HISS": -0.69, "HSE06, relaxed": -1.09}, "of_which_the_images'_correction_in_r²SCAN_eV": 0.1, "to_add_for_a_free_energy_eV": {"for its H, against 0.05 bar of H₂": {"100 °C": 0.43}}}, {"charge": "0", "searched_without": "any start from the hydroxyl beside trapped electrons, which with one electron may be a form too, and the lowest", "starting_structures": "2, of which 2 gave electrons to the conduction band", "no_form": "r²SCAN found none here, and the hybrids weren't tried."}, {"charge": "−1", "searched_as": "H⁻ on metal", "starting_structures": "45, of which 5 went to another place or bonding and 21 gave electrons to the conduction band", "hydrogen_is": "H on metal", "hydrogen": [{"nearest_O_Å": 2.371, "its_metals": "In at 1.82 Å (5 O), In at 2.04 Å (5 O)", "Bader_charge_e": -0.44}], "from_the_chosen_site_Å": 3.19, "film's_change": {"furthest_move": "Zn by 0.53 Å", "move_over_0.5_Å": "1 Zn", "bonds_broken": "1 Zn–O", "bonds_made": "1 Zn–O"}, "atoms_within_3.5_Å_xyz": "H 0.00 0.00 0.00; In 0.86 1.51 0.56; In -0.59 0.18 -1.94; O 0.36 -1.66 -1.65; O -1.48 -1.22 1.49; O 0.63 2.01 -1.49; O -2.52 0.67 -0.95; O 0.53 0.97 2.56; O -1.28 2.35 0.82; In -0.32 -2.84 -0.02; In -2.58 0.62 1.18; O 2.91 0.24 0.52; In 0.18 -1.03 2.83; O 1.12 -2.53 1.44", "H's_wavenumbers_cm⁻¹": [1528, 989, 649], "highest_filled_Kohn–Sham_level_with_over_8%_on_H,_where_near_or_over_the_valence_edge_eV": {"r²SCAN": -0.46, "HSE06": -1.28, "DD-PBE0": -1.94, "HISS": -2.04, "HSE06, relaxed": -1.31}, "formation_energy_eV": {"r²SCAN": 1.95, "HSE06": 1.88, "DD-PBE0": 1.57, "HISS": 1.59, "HSE06, relaxed": 1.84}, "of_which_the_images'_correction_in_r²SCAN_eV": 0.09, "to_add_for_a_free_energy_eV": {"for its H, against 0.05 bar of H₂": {"100 °C": 0.31, "250 °C": 0.43}}}, {"charge": "−1", "searched_as": "a hydroxyl beside two trapped electrons", "starting_structures": "96, of which 76 gave electrons to the conduction band, 2 trapped their charge elsewhere in the film and 3 went to another place or bonding", "hydrogen_is": "a hydroxyl", "hydrogen": [{"nearest_O_Å": 1.023, "next_O_Å": 1.48, "between_those_O_Å": 2.48, "nearest_O's_metals": "Zn at 1.99 Å (4 O), In at 2.20 Å (6 O), In at 2.27 Å (6 O)", "Bader_charge_e": 0.6}], "trapped_electrons": {"of_the_highest_filled_level": "Zn with 3 O has 19% (and gains 0.55 e), In with 5 O has 11% (and gains 0.35 e), Zn with 3 O has 10% (and gains 0.23 e)", "closest_of_those_metals": "Zn–Zn at 2.62 Å, against 3.16 in the perfect film"}, "from_the_chosen_site_Å": 3.05, "film's_change": {"furthest_move": "O by 3.04 Å", "move_over_0.5_Å": "4 O and 1 Zn", "bonds_broken": "1 In–O and 5 Zn–O", "bonds_made": "3 In–O and 2 Zn–O"}, "atoms_within_3.5_Å_xyz": "H 0.00 0.00 0.00; O -0.73 -0.32 0.63; O 1.26 0.56 -0.55; Zn 0.37 0.86 1.80; In 0.53 -0.69 -2.27; O 0.91 -2.39 -0.71; In -1.03 -2.44 0.14; In -2.63 0.01 -0.57; O -1.45 -1.37 -1.87; O -1.95 1.88 -1.00; In 2.72 -1.22 0.07; O 0.59 2.69 1.15; Zn 0.96 2.30 -1.74; O 0.03 1.23 -3.09", "H's_wavenumbers_cm⁻¹": [2580, 1328, 1011], "trapped_electrons'_Kohn–Sham_level_eV": {"r²SCAN": -0.34, "HSE06": -0.92, "DD-PBE0": -1.56, "HISS": -1.46, "HSE06, relaxed": -0.86}, "formation_energy_eV": {"r²SCAN": 1.82, "HSE06": 1.68, "DD-PBE0": 1.39, "HISS": 1.5, "HSE06, relaxed": 1.63}, "of_which_the_images'_correction_in_r²SCAN_eV": 0.1, "to_add_for_a_free_energy_eV": {"for its H, against 0.05 bar of H₂": {"100 °C": 0.42}}, "relaxed_at_+1,_in_r²SCAN_at_the_lower_cutoff": {"over_the_form_given_at_+1_eV": 3.12, "film's_furthest_atom_from_its_first_place_Å": 2.61}}], "level_(+1/−1)_from_the_conduction_edge_eV": {"r²SCAN": 1.6, "HSE06": 1.4, "DD-PBE0": 1.11, "HISS": 1.1, "HSE06, relaxed": 1.36}, "that_level_with_each_form_at_−1_eV": {"searched as H⁻ on metal": {"r²SCAN": 1.66, "HSE06": 1.5, "DD-PBE0": 1.2, "HISS": 1.14, "HSE06, relaxed": 1.46}, "searched as a hydroxyl beside two trapped electrons": {"r²SCAN": 1.6, "HSE06": 1.4, "DD-PBE0": 1.11, "HISS": 1.1, "HSE06, relaxed": 1.36}}, "stable_charge_at_the_conduction_edge,_before_any_hop": {"r²SCAN": "+1", "HSE06": "+1", "DD-PBE0": "+1", "HISS": "+1", "HSE06, relaxed": "+1"}, "those_methods_agree_on_it": true, "notes": ["At charge +1, the film doesn't go back once the defect is undone, but in r²SCAN stays 0.13 eV over where it began.", "In the second form at −1, a start whose charge was trapped further off, and so doesn't count as this defect's, lay 0.1 eV lower in the search."], "note_on_the_runs": "A run of rough relaxations has up to four, with the time of all and the steps of the longest.", "run_times": ["rough r²SCAN relaxations of a search, in our DFT code, 31 runs (162 to 163 atoms): 49 to 526 s each on 8 vCPUs (AMD EPYC).", "relaxations with a learned potential, and not DFT, 2 runs (163 atoms): 6 to 7 s each on one shared H100.", "r²SCAN relaxation and single point, in our DFT code, 4 runs (162 to 163 atoms): 207 to 366 s each on 8 vCPUs (AMD EPYC, Intel Xeon).", "single points in HSE06, DD-PBE0, HISS, with the search for lower states, in our DFT code, 3 runs (162 to 163 atoms): 36 to 47 s each on one H200.", "HSE06 relaxation and single point, in our DFT code, 3 runs (162 to 163 atoms): 22 to 29 s each on one H200.", "r²SCAN force constants by finite differences, in our DFT code, 3 runs (163 atoms): 209 to 927 s each on 8 vCPUs (AMD EPYC, Intel Xeon).", "the molecule H₂ in each method, in our DFT code (2 atoms): 56 s on one H200.", "rough r²SCAN relaxations of a search, in our DFT code, 26 runs (162 to 163 atoms): 151 to 2,204 s each on 4 vCPUs (AMD EPYC, Intel Xeon).", "single points in HSE06, DD-PBE0, HISS, with the search for lower states, in our DFT code (163 atoms): 60 s on one H100.", "HSE06 relaxation and single point, in our DFT code (163 atoms): 24 s on one H100.", "rough r²SCAN relaxations of a search, in our DFT code (162 atoms): 11 s on one H200.", "r²SCAN relaxation and single point, in our DFT code (162 atoms): 17 s on one H200.", "single points in r²SCAN, HSE06, DD-PBE0, HISS, with the search for lower states, in our DFT code (162 atoms): 127 s on one H200.", "single points in HSE06, with the search for lower states, in our DFT code (162 atoms): 40 s on one H200."]}